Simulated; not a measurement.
{"film": "amorphous In–Ga oxide (In:Ga = 1:2)", "defect": "one added H", "method": "Plane-wave PAW DFT in VASP 6.6.1, with the potentials In_d, Ga_d_GW, Zn, O and H, at 450 eV, in a periodic amorphous cell of about 72 metal atoms, made self-consistent at the one k-point (¼, ¼, ¼). Each run begins with a rough one in PBEsol, which in a charged cell gives a BRMIX warning, as it starts from neutral atoms. Every run is a single point at a structure that r²SCAN relaxed in our DFT code, in a cell that a learned potential had quenched. A defect's structure is a minimum from a search about one site. It needn't be the lowest there, nor its charge the stable one. The cell has one defect for about 100 O, and a uniform background cancels any charge. Its O are matched to the perfect film's by the least movement, which also names any vacant site, and a distance from the defect is from the nearest of that site and its H. r²SCAN and LAK are meta-GGAs, and HSE06 is a screened hybrid. A quadrupole coupling, as NMR sees it, is C_Q = eQV_zz/h, where V_zz is the largest principal value in size of the electric field gradient at the nucleus, with the atoms at rest and no spin. η is that tensor's asymmetry, from 0 to 1, and near 1 the sign of C_Q means little. Q is 2.85783 for ²H, −25.58 for ¹⁷O, 772 for ¹¹⁵In, 107 for ⁷¹Ga and 122 for ⁶⁷Zn, in mb (Pyykkö, Mol. Phys. 116, 1328, 2018), the last good to 8%. The cores are frozen, so their polarisation is left out. The atoms described are any H, any hydroxyl's O, the nearest metal to any H on metal and, where electrons are trapped, the nearby metal or pair of metals whose spheres gain most s electrons in r²SCAN. Beside an H, those must also match the metals that hold the electrons in our DFT code. If that leaves no O or no metal, the most changed one is added, which is that within 4 Å whose 1s level the defect moves most, up or down. In, Ga and Zn count as bonded to O within 2.65, 2.35 and 2.5 Å, and to H within 2.45, 2.2 and 2.25, and H to O within 1.3.", "film's_making": "The film is modelled by 8 cubic, periodic and stoichiometric cells of 180 atoms, with no surface and no hydrogen of their own. A learned potential cooled each from a melt, at 10 K/ps from 1,900 to 700 K, at no pressure. r²SCAN relaxed the cells to zero pressure, though a cube keeps a shear stress of about 1 GPa, and aged them: it put a vacancy (neutral, and +2) or a proton at each O, or a hydride beside each metal atom, relaxed, undid that and relaxed again, and kept any form that was over 0.04 eV lower with no O–O or metal–metal bond. A wider search can still find lower ones. A sputtered or ALD film isn't made so, and its structure may differ.", "known_errors": "Against PySCF's r²SCAN with all electrons in 11 small molecules, the gradients at In, Ga and Zn were on average 10 to 12% too small with the usual potentials, and 2 to 4% with semicore ones, which free the next s and p shells. With either they were about 4% too small at O, and 3% too large at H. In four cells of amorphous InGaZnO₄, semicore potentials raised In's by 10%, Ga's by 9% and Zn's by 4%. No value here is corrected for that. In five defects' cells with the usual potentials, a cutoff of 600 eV or four k-points moved an element's in r²SCAN by under 1% on average. No larger cell was tried, and no second code has repeated a film.", "lab_check": "Against seven measured couplings of Zn, Ga and O in crystalline oxides and hydroxides, r²SCAN's median miss was 20%, which misses our bar of 15%, LAK's 20% and HSE06's 18%. r²SCAN's were 20 to 26% too small at three Ga, 43% at the one Zn, and up to 17% too large at three O. With semicore potentials, which we tried afterwards, its median miss was 18%. We found none at In or H, or in a film.", "series": "Quadrupole couplings: added H atoms in amorphous In–Ga oxide (In:Ga = 1:2)", "cell": {"name": "cell 5, site 73", "atoms_with_no_defect": "In24 Ga48 O108", "side_Å": 13.04, "film's_density_g/cm³": 5.82}, "charge": "−1", "hydrogen_is": "a hydroxyl", "atoms_within_4_Å_of_the_defect_or_described_below,_by_their_numbers_in_this_cell,_xyz_in_Å": "H 180: 0.00 0.00 0.00; O 138: 0.79 0.36 0.45; Ga 61: -2.01 -1.41 -0.10; Ga 55: 1.18 -0.87 2.10; O 114: -0.47 0.78 -2.41; In 1: 0.35 2.48 0.74; Ga 71: -2.40 0.61 1.36; In 4: 2.76 -0.37 -0.53; O 158: 1.98 -1.92 0.69; O 76: -0.56 -0.97 2.63; O 157: -0.93 -2.84 -0.64; O 120: 1.77 -1.20 -2.28; O 110: -1.58 2.30 1.51; O 73: 1.43 2.84 -1.02; Ga 42: 0.28 -0.66 -3.31; Ga 40: 0.91 2.13 -2.62; In 19: 0.89 -3.62 -0.01; O 178: 2.71 0.09 2.56; O 140: 1.46 2.43 2.50; O 97: 3.51 1.41 0.30; O 111: -3.30 -1.26 -1.50; O 117: -1.94 3.03 -1.35; O 84: -2.90 -2.25 1.33", "about_this_form": ["Its H is bonded as at charge +1, and metals nearby trap the two further electrons. Except in Ga-rich films with no In, such forms nearly always lie over their site's form at +1 in HSE06, even with the Fermi level at the conduction edge.", "The film doesn't go back once this defect is undone, so its changes include a lasting rearrangement."], "nuclei": [{"nucleus": "²H of atom 180", "is": "a hydroxyl's H", "neighbours_(and_how_many_O_each_metal_has)": "nearest O at 0.976 and 2.57 Å; its O has Ga at 2.10 Å (5 O), In at 2.18 Å (5 O), In at 2.32 Å (6 O)", "C_Q_MHz": {"r²SCAN": 0.27, "LAK": 0.269, "HSE06": 0.272}, "η": {"r²SCAN": 0.04, "LAK": 0.05, "HSE06": 0.05}}, {"nucleus": "¹⁷O of atom 138", "is": "a hydroxyl's O", "neighbours_(and_how_many_O_each_metal_has)": "Ga at 2.10 Å (5 O), In at 2.18 Å (5 O), In at 2.32 Å (6 O); H at 0.976 Å", "from_the_defect_Å": 0.98, "in_the_perfect_film": "Ga at 1.86 Å (4 O), Ga at 1.87 Å (4 O), In at 2.29 Å (5 O)", "moved_from_there_Å": 2.0, "in_the_perfect_film_in_r²SCAN": {"C_Q_MHz": 6.5, "η": 0.3}, "C_Q_MHz": {"r²SCAN": -5.76, "LAK": -6.0, "HSE06": -5.73}, "η": {"r²SCAN": 0.33, "LAK": 0.29, "HSE06": 0.36}}, {"nucleus": "⁷¹Ga of atom 61", "is": "a metal with a share of the trapped electrons", "neighbours": "O at 1.87, 1.89 and 1.91 Å; nearest metal Ga at 2.53 Å", "from_the_defect_Å": 2.46, "in_the_perfect_film": "O at 1.82, 1.86, 1.88 and 1.88 Å; nearest metal Ga at 2.98 Å", "moved_from_there_Å": 0.29, "s_electrons_gained_in_r²SCAN": 0.11, "in_the_perfect_film_in_r²SCAN": {"C_Q_MHz": -13.6, "η": 0.6}, "C_Q_MHz": {"r²SCAN": -17.2, "LAK": -18.6, "HSE06": -18.5}, "η": {"r²SCAN": 0.46, "LAK": 0.41, "HSE06": 0.43}}, {"nucleus": "⁷¹Ga of atom 71", "is": "a metal with a share of the trapped electrons", "neighbours": "O at 1.88, 1.92 and 1.93 Å; nearest metal Ga at 2.53 Å", "from_the_defect_Å": 2.83, "in_the_perfect_film": "O at 1.84, 1.87, 1.87 and 1.87 Å; nearest metal Ga at 2.95 Å", "moved_from_there_Å": 0.32, "s_electrons_gained_in_r²SCAN": 0.08, "in_the_perfect_film_in_r²SCAN": {"C_Q_MHz": -18.3, "η": 0.46}, "C_Q_MHz": {"r²SCAN": -14.8, "LAK": -16.3, "HSE06": -15.6}, "η": {"r²SCAN": 0.73, "LAK": 0.64, "HSE06": 0.69}}], "other_atoms_within_4_Å": {"columns": "the atom (and its neighbours), its distance from the defect in Å, C_Q in MHz in the perfect film in r²SCAN, the same here in r²SCAN, LAK and HSE06, and η here in r²SCAN", "rows": ["Ga 55 (5 O, was 4 O) 2.56 23.4 -24.1 -24.3 -25.2 0.21", "O 114 (Ga3) 2.57 4.93 4.12 3.89 4.23 0.54", "In 1 (5 O) 2.61 -255 183 181 193 0.58", "In 4 (6 O, was 5 O) 2.83 178 297 294 312 0.81", "O 158 (In3Ga, was In2Ga) 2.85 6.05 2.85 2.71 2.96 0.39", "O 76 (Ga3) 2.86 5.61 5.07 4.87 5.22 0.67", "O 157 (In2Ga) 3.06 5.45 6.21 5.82 6.40 0.50", "O 120 (InGa2) 3.13 4.91 4.58 4.32 4.78 0.48", "O 110 (InGa2) 3.17 4.00 5.49 5.16 5.68 0.52", "O 73 (In2Ga) 3.34 4.66 5.28 4.96 5.48 0.59", "Ga 42 (4 O) 3.39 -8.0 -8.9 -8.9 -9.3 0.51", "Ga 40 (4 O) 3.49 21.0 24.1 24.4 25.0 0.51", "In 19 (5 O) 3.73 185 268 267 282 0.58", "O 178 (Ga3) 3.73 5.13 4.77 4.45 4.98 0.21", "O 140 (In2Ga) 3.78 5.89 6.01 5.60 6.28 0.34", "O 97 (In2Ga2, was InGa2) 3.80 3.72 -2.69 -2.52 -2.81 0.65", "O 111 (InGa2) 3.83 6.15 5.37 4.98 5.63 0.15", "O 117 (Ga3) 3.84 3.29 4.80 4.51 4.98 0.29", "O 84 (InGa2) 3.91 4.06 4.65 4.33 4.85 0.39"]}, "run_times": ["r²SCAN ground state, with core levels and field gradients, in VASP, 2 runs (180 to 181 atoms): 661 to 662 s each on 16 vCPUs (AMD EPYC, Intel Xeon).", "LAK ground state, with core levels and field gradients, in VASP (181 atoms): 952 s on 16 vCPUs (AMD EPYC).", "HSE06 ground state, with core levels and field gradients, in VASP (181 atoms): 3,232 s on 16 vCPUs (AMD EPYC)."]}